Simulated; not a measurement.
{"formula": "Y10Ge3As3", "space_group": "P-62m", "property": "relaxed structure and formation energy", "method": {"name": "r²SCAN", "program": "dft", "known_error": "On alloys and other crystals with few anions or none in our tests, it missed measured formation enthalpies by 0.05 eV per atom and volumes by 1.5% on average. Its competing phases and elements may have used any of our builds. Put on one zero, their energies agreed within 0.13 meV per atom in nine of ten, but about one magnetic run in fifty ended in another state."}, "notes": ["A learned potential took the relaxation's first steps, and DFT finished it. No distortion of lower symmetry was looked for, except any that an order of spins or orbitals brings, so the crystal may be unstable against one.", "The hull is built from a list of measured and predicted phases of these elements, in the same method. Most of those were relaxed by a learned potential and then loosely by DFT, which in a few left the potential's cell as it was.", "In our tests the cohesive energies of 22 transition metals missed by 0.4 eV per atom on average, and a compound carries its elements' errors in proportion.", "The states at the Fermi level are averaged over about 0.1 eV.", "A label such as Y1 counts that element's sites, in the structure's order.", "Our list of phases has no other structure of this formula, so none was compared."], "values": {"formation_energy_eV_per_atom": -1.095, "energy_above_hull_meV_per_atom": 49, "cohesive_energy_eV_per_atom": 4.94, "band_gap_eV": 0.0, "states_at_fermi_level_per_eV_per_atom": 0.57, "unenhanced_sommerfeld_coefficient_mJ_per_K2_per_mol_of_atoms": 1.33, "density_g_per_cm3": 5.62, "volume_Å3_per_atom": 24.58, "magnetic_order": "none", "dimensions_of_bonding": 3, "is_polar": false, "nearest_neighbours_Å": {"Y–As": 2.88, "Y–Ge": 2.9}, "neighbours": {"Y1": "3 Ge (2 at 2.90 and 1 at 3.09 Å), 2 As at 3.37 Å and 6 Y (2 at 3.62 and 4 at 3.63 Å)", "Y2": "3 As (2 at 2.88 and 1 at 3.11 Å), 2 Ge at 3.38 Å and 6 Y (4 at 3.62 and 2 at 3.63 Å)", "Y3": "3 Ge at 3.06 Å, 3 As at 3.06 Å and 8 Y (2 at 3.14 to 3.16 and 6 at 3.62 to 3.63 Å)", "Ge": "9 Y at 2.90 to 3.38 Å", "As": "9 Y at 2.88 to 3.37 Å"}, "lowest_mixture_of_other_formulas": [{"formula": "Y5Ge3", "space_group": "P6_3/mcm", "share_of_atoms": 0.5, "formation_energy_eV_per_atom": -0.927, "structure_is_from": "the Materials Project"}, {"formula": "YAs", "space_group": "Fm-3m", "share_of_atoms": 0.375, "formation_energy_eV_per_atom": -1.816, "structure_is_from": "the Materials Project"}, {"formula": "Y", "share_of_atoms": 0.125}], "energy_above_that_mixture_meV_per_atom": 49}, "structure": {"cell": {"a": 8.493, "c": 6.296}, "sites": [["Y", "3f", 0.2459, 0, 0], ["Y", "3g", 0.7535, 0, 0.5], ["Y", "4h", "1/3", "2/3", 0.2506], ["Ge", "3f", 0.6101, 0, 0], ["As", "3g", 0.3874, 0, 0.5]], "relaxed_in": "r²SCAN", "before_relaxation": {"source": "a guess, made by putting other elements into a structure that a learned potential had relaxed, and scaling its cell", "space_group": "P-62m", "cell": {"a": 8.481, "c": 6.303}, "sites": [["Y", "3f", 0.246, 0, 0], ["Y", "3g", 0.7528, 0, 0.5], ["Y", "4h", "1/3", "2/3", 0.2468], ["Ge", "3f", 0.6083, 0, 0], ["As", "3g", 0.3907, 0, 0.5]]}}, "notes_on_the_results": {"notes": ["Through its 2 As, Y1 shares corners with 16 Y (Y–As–Y 68 to 138°). Through its 3 As, Y2 shares edges with 4 Y, and corners with 16 Y (Y–As–Y 74 to 141°). Through its 3 As, Y3 shares a face with 1 Y, edges with 3 Y, and corners with 15 Y (Y–As–Y 68 to 144°). That count leaves out Ge.", "The formation energy is relative to hcp Y (ferromagnetic in r²SCAN, unlike the real metal; the moments lower that metal by about 40 meV per Y atom), diamond Ge and black As (not its usual form).", "No lower state came from starting with parallel or opposed spins. The first, coarse run had moments, which died in the relaxation."]}, "run_times": {"relaxation_and_ground_state": ["The learned potential PET-MAD, first guess at the structure, which DFT may not use (16 atoms): 16 s on 4 vCPUs (AMD EPYC).", "r²SCAN single point, 3 runs (16 atoms): from 27 s (150 k-points, light settings) to 77 s (36 k-points, spin-polarised) on 4 vCPUs (Intel Xeon), summing to 2.3 min.", "r²SCAN single point, 8 runs (spin-polarised, light settings): from 10 s (16 atoms, 150 k-points) to 77 s (32 atoms, 75 k-points) on 16 vCPUs, summing to 4.6 min.", "r²SCAN relaxation, 2 runs (16 atoms, 150 k-points, spin-polarised, 5 steps): 55 s to 1.7 min each on 16 vCPUs (Intel Xeon).", "r²SCAN single point with band energies (16 atoms, 175 k-points, bands at 78 k-points): 26 s on 16 vCPUs (Intel Xeon).", "Together these used 2.2 vCPU-hours."]}}